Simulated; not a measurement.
{"formula": "K3Tl3CaI8", "space_group": "R-3m", "property": "Bader charges", "method": {"name": "r²SCAN+rVV10, with Bader's analysis of the density", "program": "our DFT code", "known_error": "In our tests on over 100 crystals, our DFT code's and VASP's mean charges of an element differed by 0.01 e in the median, and by about 0.3 e at most, in perchlorates, where our DFT code's match a calculation with all the electrons."}, "notes": ["A Bader charge is not an oxidation state: in a salt it's usually smaller, and in an alloy it also counts how the atoms share the space.", "Our own script averages the atoms' charges, and gives any maximum of the density on a bond between two like atoms of a non-metal or metalloid to those atoms.", "The values leave out spin–orbit coupling.", "The remaining notes are on the crystal's structure and ground state.", "Without spin–orbit coupling, the gap in r²SCAN+rVV10 of a halide of Tl or Pb is typically about 10% too narrow.", "With spin–orbit coupling a gap in r²SCAN+rVV10 is usually too narrow, so it needn't be nearer the real one than the gap without."], "structure": {"cell": {"a": 9.828, "c": 24.058}, "sites": [["K", "9d", 0.5, 0, 0.5], ["Tl", "9e", 0.5, 0, 0], ["Ca", "3b", 0, 0, 0.5], ["I", "6c", 0, 0, 0.2493], ["I", "18h", 0.1517, 0.8483, 0.5758]], "relaxed_in": "r²SCAN+rVV10", "starting_structure": "a calculated one from the Alexandria database"}, "values": {"mean_charges_e": {"K": 0.83, "Tl": 0.6, "Ca": 1.53, "I": -0.73}, "mean_basin_volumes_Å3": {"K": 22.8, "Tl": 34.1, "Ca": 14.9, "I": 55.4}}, "ground_state": {"method": "r²SCAN+rVV10", "program": "our DFT code", "energy_above_hull_meV_per_atom": 27, "magnetic_order": "none"}, "notes_on_the_results": {"notes": ["The basins leave out 6% of the cell, where the density is under 0.001 electrons per bohr³."]}, "run_times": {"this_property": ["Our DFT code, r²SCAN+rVV10 single point with Bader charges (15 atoms, 4×4×4 k-mesh): 68 s on 4 vCPUs (Intel Xeon)."]}}